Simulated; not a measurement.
{"formula": "Mn2SnS4", "space_group": "Cmmm", "property": "surface energy and band edges", "of": {"face": "(1 1 0)", "termination": "half a plane of MnSn, with 2 S at 1.47 Å beneath it as cut"}, "method": {"name": "r²SCAN on a slab, with HSE06 for the band edges that are marked so", "program": "dft", "known_error": "Magnets with a gap are untested, and on ten faces of other crystals ionisation energies were on average 0.8 eV too low in r²SCAN and 0.4 eV off in HSE06, and up to 1.7 and 1.1 too low."}, "notes": ["The band edges are the crystal's own, and leave out the face's states in the gap.", "The moments are sizes, for each element's outermost atoms, however deep those lie. Each is within a sphere whose radius is about 0.4 of its atom's shortest bond, so a change in that bond at the face changes the value by that alone.", "The cut leaves half of one plane on each side, and a face that ends in a whole plane can have very different values.", "The cut breaks 12.8 Mn–S (2.60 to 2.61 Å) and 12.8 Sn–S (2.55 to 2.56 Å) bonds per nm², for the two new faces together.", "The slab's atoms weren't shaken in DFT, so any distortion that orders the orbitals at the face may have been missed. In our tests with a U on six faces whose ions have a choice of orbitals, shaking lowered two surface energies, by 12 and 23%.", "The slab is bare and stoichiometric. A learned potential (PET-OMat) chose its cut and starting positions, from which r²SCAN relaxed it, with its middle held. A reconstruction may have been missed.", "The values leave out spin–orbit coupling.", "The remaining notes are on the crystal's structure and ground state.", "r²SCAN can choose the wrong magnetic order, or give one to a crystal that really has none."], "caution": "Some of these results are doubtful; see the notes after them.", "structure": {"cell": {"a": 7.361, "b": 10.434, "c": 3.666}, "sites": [["Mn", "4e", 0.25, 0.25, 0], ["Sn", "2c", 0.5, 0, 0.5], ["S", "4g", 0.2564, 0, 0], ["S", "4j", 0, 0.2559, 0.5]], "relaxed_in": "r²SCAN", "starting_structure": "a calculated one from the Materials Project", "slab": {"atoms": 56, "thickness_A": 24.1, "surface_cell": {"a": 7.36, "b": 7.36, "gamma": 59.7}}}, "values": {"surface_energy_J_per_m2": 0.82, "ionisation_energy_eV": 5.58, "electron_affinity_eV": 4.96, "ionisation_energy_hse06_eV": 6.23, "electron_affinity_hse06_eV": 4.79, "gap_at_face_eV": 0.17, "filled_surface_states_above_valence_top_eV": 0.31, "empty_surface_states_below_conduction_bottom_eV": 0.14, "tensile_surface_stress_averaged_over_directions_N_per_m": -0.2, "outer_atoms_move_out_from_slab_middle_A": {"Mn": -2.17, "Sn": 0.0}, "moment_within_spheres_of_topmost_atoms_μB": {"Mn": 3.97}, "their_moment_within_spheres_in_the_crystal_μB": {"Mn": 4.33}}, "ground_state": {"method": "r²SCAN", "program": "dft", "energy_above_hull_meV_per_atom": 19, "magnetic_order": "antiferromagnetic"}, "notes_on_the_results": {"notes": ["Relaxing forms new Mn–S bonds of 2.46 Å in place of severed ones.", "It moves Mn atoms by up to 2.2 Å, so the values are of a face that has rearranged, and may no longer end as it was cut.", "The slab was started in the crystal's magnetic order, and no other was tried at the face. Some Mn atoms near a face lost over 1.5 μB. That may be real, but the run may also have settled in a higher state, which would make its values false.", "Another cut of this face gives 0.54 J/m².", "The remaining notes are on the crystal's structure and ground state.", "Without a U, the gap in r²SCAN of a compound with moments on an open d shell can be several times too narrow."]}, "run_times": {"this_property": ["The learned potential PET-OMat, first guess at the structure, which DFT may not use (7 atoms): 8 s on 4 vCPUs (Intel Xeon).", "The learned potential PET-OMat, screening and relaxations of candidate slabs, 3 runs (at most 96 atoms): from 51 s (1 face) to 5.2 min (13 faces) on 16 vCPUs (AMD EPYC), summing to 7.1 min.", "r²SCAN relaxation in a fixed cell, 10 runs (spin-polarised, cell with vacuum): from 35 s (21 atoms, 21 k-points, 5 steps) to 1.7 min (56 atoms, 12 k-points, 6 steps) on 16 vCPUs (AMD EPYC), summing to 11 min.", "r²SCAN single point, 18 runs (spin-polarised): from 10 s (14 atoms, 96 k-points) to 84 s (56 atoms, 16 k-points, cell with vacuum) on 16 vCPUs (AMD EPYC), summing to 12 min.", "r²SCAN single point, 3 runs (spin-polarised): from 18 s (7 atoms, 224 k-points) to 48 s (21 atoms, 15 k-points, cell with vacuum) on 4 vCPUs (AMD EPYC), summing to 93 s.", "r²SCAN single point with band energies, 5 runs (spin-polarised, cell with vacuum): from 68 s (42 atoms, 16 k-points, bands at 20 k-points) to 2.5 min (56 atoms, 16 k-points, bands at 20 k-points) on 16 vCPUs (AMD EPYC), summing to 9.2 min.", "r²SCAN single point with band energies, 2 runs (7 atoms, bands at 1 k-point, spin-polarised): 10 s (54 k-points) and 15 s (128 k-points) on 4 vCPUs (AMD EPYC).", "HSE06 single point with band energies (7 atoms, 54 k-points, bands at 4 k-points, spin-polarised): 22 s on 16 vCPUs (AMD EPYC).", "HSE06 single point, 4 runs (spin-polarised, cell with vacuum): from 9.6 min (21 atoms, 15 k-points) to 68 min (42 atoms, 9 k-points) on 16 vCPUs (AMD EPYC), summing to 2.7 h.", "HSE06 single point, unfinished (42 atoms, 10 k-points, spin-polarised, cell with vacuum): 5.0 h on 16 vCPUs (AMD EPYC).", "Together these used 134 vCPU-hours.", "These runs were for 5 cuts of its faces together."]}}